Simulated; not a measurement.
{"formula": "LaCoP", "space_group": "P6_3/mmc", "property": "altermagnetism and spin splitting", "method": {"name": "r²SCAN", "program": "dft", "known_error": "Its classing of a given order agreed with a second analysis for all 137 antiferromagnets in our tests, so it is as sure as the calculated order and structure."}, "notes": ["The remaining notes are on the crystal's structure and ground state.", "r²SCAN puts the magnetic metals Cr, Fe and Co too low in energy beside many of their compounds, so one that has been made can seem unstable, most of all where that element is among its competing phases.", "r²SCAN can give a metal moments that are too large, or that the real one lacks, and can choose the wrong order."], "caution": "The crystal's structure or ground state is in some doubt; see the notes after the results.", "structure": {"cell": {"a": 3.941, "c": 8.519}, "sites": [["La", "2a", 0, 0, 0], ["Co", "2c", "1/3", "2/3", 0.25], ["P", "2d", "1/3", "2/3", 0.75]], "relaxed_in": "r²SCAN", "starting_structure": "a calculated one from the Alexandria database"}, "values": {"is_altermagnet": false, "largest_spin_moment_within_a_sphere_μB": 1.02}, "ground_state": {"method": "r²SCAN", "program": "dft", "energy_above_hull_meV_per_atom": 195, "magnetic_order": "antiferromagnetic", "kind_of_order_is_decided_in_this_method": false}, "notes_on_the_results": {"notes": ["In the calculated order, spins are parallel out to 3.94 Å, and opposed in half of the Co–Co pairs at 4.83 Å and in half at 6.23 Å. The real crystal's pattern can be another.", "It isn't an altermagnet, since a translation takes one spin's atoms to the other's, which makes the two spins' bands the same at every k-point. None of the orders that were searched is one.", "The remaining notes are on the crystal's structure and ground state.", "Learned potentials relaxed some other structures of this formula and put them higher, and DFT didn't calculate them, so one may still be lower.", "The magnetic order is undecided, since the lowest states are too close to rank with confidence."]}}